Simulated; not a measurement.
{"formula": "Gd3NbO7", "space_group": "C222_1", "property": "surface energy and band edges", "of": {"face": "(1 1 0)", "terminations": ["O, with 2 O at 0.25 Å beneath it as cut", "O, with O at 1.37 Å, O at 1.47 Å and O at 1.57 Å beneath it as cut"]}, "method": {"name": "r²SCAN on a slab, with HSE06 for the band edges that are marked so", "program": "dft", "known_error": "Magnets with a gap are untested, and on ten faces of other crystals ionisation energies were on average 0.8 eV too low in r²SCAN and 0.4 eV off in HSE06, and up to 1.7 and 1.1 too low."}, "notes": ["The slab was started in the crystal's magnetic order, and no other was tried at the face.", "The band edges are the crystal's own, and leave out the face's states in the gap, which either side may hold.", "The moments are sizes, for each element's outermost atoms, however deep those lie. Each is within a sphere whose radius is about 0.4 of its atom's shortest bond, so a change in that bond at the face changes the value by that alone.", "The cut parts a slightly buckled plane of atoms, and a face that ends in the whole plane can have very different values.", "The cut breaks 16.3 Gd–O (2.24 to 3.06 Å) and 2.0 Nb–O (2.04 Å) bonds per nm², for the two new faces together.", "The slab's two sides differ, so its energy and stress are their means, and any pair of numbers is in the order of the terminations.", "The slab's atoms weren't shaken in DFT, so any distortion that orders the orbitals at the face may have been missed. In our tests with a U on six faces whose ions have a choice of orbitals, shaking lowered two surface energies, by 12 and 23%.", "The slab is bare and stoichiometric. A learned potential (PET-OMat, with Tb for Gd) chose its cut and starting positions, from which r²SCAN relaxed it, with its middle held. A reconstruction may have been missed.", "The remaining notes are on the crystal's structure and ground state.", "In a wide-gap oxide of Ti, V, Nb, Ta, Mo or W, the gap in r²SCAN is typically 0 to 15% below the measured edge of absorption, by our tests.", "r²SCAN can choose the wrong magnetic order, or give one to a crystal that really has none."], "caution": "The crystal's structure or ground state is in some doubt; see the notes after the results.", "values": {"mean_surface_energy_J_per_m2": 1.04, "ionisation_energy_eV": [6.15, 6.74], "electron_affinity_eV": [2.91, 3.5], "ionisation_energy_hse06_eV": [6.9, 7.5], "electron_affinity_hse06_eV": [2.56, 3.15], "filled_surface_states_above_valence_top_eV": 0.47, "mean_tensile_surface_stress_averaged_over_directions_N_per_m": 1.7, "outer_atoms_move_out_from_slab_middle_A": [{"O": -0.15}, {"O": -0.19}], "moment_within_spheres_of_topmost_atoms_μB": [{"Gd": 6.82}, {"Gd": 6.82}], "their_moment_within_spheres_in_the_crystal_μB": [{"Gd": 6.85}, {"Gd": 6.83}]}, "structure": {"cell": {"a": 7.6, "b": 10.618, "c": 7.522}, "sites": [["Gd", "4a", 0.0347, 0, 0], ["Gd", "8c", 0.2325, 0.2685, 0.7593], ["Nb", "4a", 0.5023, 0, 0], ["O", "4b", 0, 0.1288, 0.25], ["O", "4b", 0, 0.5654, 0.25], ["O", "4b", 0, 0.8612, 0.25], ["O", "8c", 0.1763, 0.373, 0.0439], ["O", "8c", 0.2041, 0.3778, 0.4772]], "relaxed_in": "r²SCAN", "starting_structure": "a calculated one from the Materials Project", "slab": {"atoms": 66, "thickness_A": 18.5, "surface_cell": {"a": 6.53, "b": 7.52, "gamma": 90.0}}}, "ground_state": {"method": "r²SCAN", "program": "dft", "energy_above_hull_meV_per_atom": 0, "magnetic_order": "antiferromagnetic", "kind_of_order_is_decided_in_this_method": false}, "notes_on_the_results": {"notes": ["The remaining notes are on the crystal's structure and ground state.", "The magnetic order is undecided, since the lowest states are too close to rank with confidence.", "The gap depends on the order: in r²SCAN and on the same k-points, another state, with a net moment of 7.0 μB per formula unit, has a gap that is 0.16 eV narrower."]}, "run_times": {"this_property": ["The learned potential PET-OMat, first guess at the structure, which DFT may not use (22 atoms): 13 s on 4 vCPUs (AMD EPYC).", "The learned potential PET-OMat, screening and relaxations of candidate slabs, 4 runs: from 2.8 min (at most 200 atoms, 1 face) to 11 min (at most 96 atoms, 13 faces) on 16 vCPUs (AMD EPYC), summing to 22 min.", "r²SCAN relaxation in a fixed cell, 6 runs (spin-polarised, cell with vacuum): from 61 s (44 atoms, 9 k-points, 6 steps) to 9.8 min (132 atoms, 6 k-points, 8 steps) on 16 vCPUs (AMD EPYC), summing to 24 min.", "r²SCAN single point, 13 runs (spin-polarised): from 18 s (22 atoms, 4×4×4 k-mesh) to 4.4 min (132 atoms, 6 k-points, cell with vacuum) on 16 vCPUs, summing to 18 min.", "r²SCAN single point with band energies, 3 runs (spin-polarised, cell with vacuum): from 3.3 min (66 atoms, 12 k-points, bands at 20 k-points) to 10 min (132 atoms, 6 k-points, bands at 14 k-points) on 16 vCPUs (AMD EPYC), summing to 17 min.", "r²SCAN single point with band energies, 2 runs (22 atoms, bands at 1 k-point, spin-polarised): 43 s (3×3×3 k-mesh) and 45 s (36 k-points) on 4 vCPUs (AMD EPYC).", "HSE06 single point with band energies (22 atoms, 3×3×3 k-mesh, bands at 3 k-points, spin-polarised): 1.8 min on 16 vCPUs (AMD EPYC).", "HSE06 single point (88 atoms, 2 k-points, spin-polarised, cell with vacuum): 57 min on 32 vCPUs (AMD EPYC).", "HSE06 single point (44 atoms, 4 k-points, spin-polarised, cell with vacuum): 42 min on 16 vCPUs (AMD EPYC).", "Together these used 64 vCPU-hours.", "These runs were for 3 cuts of its faces together."]}}